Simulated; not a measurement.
{"formula": "CaRh2Ge2", "space_group": "I4/mmm", "property": "shifts of the vibrations at Γ with pressure", "method": {"name": "harmonic modes at Γ, from force constants by perturbation theory in r²SCAN, in cells with 2% less and more volume, with the shape and atoms relaxed", "program": "The DFT code, with our own scripts for the modes and their slopes", "known_error": "In our only test on a metal, Sb, the slope was nearly twice the measured one, while in 14 insulators without moments, half of 62 measured slopes, all under 10 cm⁻¹ per GPa, were met within 0.4."}, "notes": ["A Grüneisen parameter is −d ln ν/d ln V, and a slope is that times the frequency over the bulk modulus, both at zero pressure and 0 K.", "In our tests, two codes' Grüneisen parameters differed by up to 0.15 for lines above 170 cm⁻¹, and mostly by up to 0.4 for those from 90 to 150, and none under 90 was compared. For a line near 90 cm⁻¹ that pressure softens fast, they were −5.9 and −4.4.", "In our tests on 20 non-magnetic metals in r²SCAN, 1.5 times the k-points along each axis changed the highest line's Grüneisen parameter by 3% or less in 18, and by 10 and 14% in the other two.", "The k-points can move a metal's low modes far: in our tests a denser mesh raised one by half in one metal, and made a large imaginary one real in another."], "caution": "Some of these results are doubtful; see the notes after them.", "structure": {"cell": {"a": 4.143, "c": 10.41}, "sites": [["Ca", "2a", 0, 0, 0], ["Rh", "4d", 0, 0.5, 0.25], ["Ge", "4e", 0, 0, 0.3733]], "relaxed_in": "r²SCAN", "starting_structure": "a calculated one from the Materials Project"}, "values": {"highest_mode_slope_cm-1_per_GPa": 3.4, "highest_mode_gruneisen_parameter": 1.43, "least_gruneisen_parameter_of_modes_from_50_cm-1": 0.8, "modes": [{"frequency_cm-1": 147, "symmetry": "Eg", "allowed_in": "Raman", "gruneisen_parameter": 0.8, "slope_cm-1_per_GPa": 1.1, "kinetic_energy_and_motion": "Ge 62%, Rh 38%"}, {"frequency_cm-1": 157, "symmetry": "Eu", "allowed_in": "infrared", "gruneisen_parameter": 2.4, "slope_cm-1_per_GPa": 3.3, "kinetic_energy_and_motion": "Ca 85%"}, {"frequency_cm-1": 158, "symmetry": "B1g", "allowed_in": "Raman", "gruneisen_parameter": 1.4, "slope_cm-1_per_GPa": 2.0, "kinetic_energy_and_motion": "Rh 100%"}, {"frequency_cm-1": 164, "symmetry": "A2u", "allowed_in": "infrared", "gruneisen_parameter": 2.3, "slope_cm-1_per_GPa": 3.4, "kinetic_energy_and_motion": "Ca 90%"}, {"frequency_cm-1": 234, "symmetry": "A2u", "allowed_in": "infrared", "gruneisen_parameter": 1.33, "slope_cm-1_per_GPa": 2.8, "kinetic_energy_and_motion": "Ge 59%, Rh 41%; stretches Rh–Ge"}, {"frequency_cm-1": 244, "symmetry": "Eu", "allowed_in": "infrared", "gruneisen_parameter": 1.4, "slope_cm-1_per_GPa": 3.0, "kinetic_energy_and_motion": "Ge 63%, Rh 32%; stretches Rh–Ge"}, {"frequency_cm-1": 252, "symmetry": "A1g", "allowed_in": "Raman", "gruneisen_parameter": 2.23, "slope_cm-1_per_GPa": 5.0, "kinetic_energy_and_motion": "Ge 100%"}, {"frequency_cm-1": 266, "symmetry": "Eg", "allowed_in": "Raman", "gruneisen_parameter": 1.43, "slope_cm-1_per_GPa": 3.4, "kinetic_energy_and_motion": "Rh 62%, Ge 38%; stretches Rh–Ge"}], "bulk_modulus_GPa": 113, "percent_change_of_axes_for_1_percent_of_volume": {"a": 0.28, "c": 0.44}}, "ground_state": {"method": "r²SCAN", "program": "dft", "energy_above_hull_meV_per_atom": 0, "magnetic_order": "none"}, "notes_on_the_results": {"notes": ["If it's really a metal, free electrons largely hide the infrared lines.", "A separate calculation of its harmonic spectrum, by frozen waves, found no imaginary mode at its own wavevectors."]}, "run_times": {"this_property": ["r²SCAN relaxation in a fixed cell, 5 runs (5 atoms, 972 k-points): from 15 s (1 step) to 23 s (3 steps) on 4 vCPUs (AMD EPYC), summing to 97 s.", "r²SCAN DFPT Γ-point phonons with their ground state, 3 runs (5 atoms, 972 k-points): 2.0 to 2.2 min each on 16 vCPUs (AMD EPYC), summing to 6.2 min.", "Together these used 1.8 vCPU-hours."]}}